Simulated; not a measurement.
{"formula": "K2SrP4O12", "space_group": "I-4", "property": "band gap", "method": {"name": "HSE06, without phonons or spin–orbit coupling, but for the values that name the coupling", "program": "dft"}, "notes": ["Coordinates of k are in the reciprocal axes of the conventional cell."], "structure": {"cell": {"a": 7.441, "c": 10.164}, "sites": [["K", "4e", 0, 0, 0.1737], ["Sr", "2c", 0, 0.5, 0.25], ["P", "8g", 0.1586, 0.2193, 0.5338], ["O", "8g", 0.0535, 0.8045, 0.5651], ["O", "8g", 0.1134, 0.6926, 0.0415], ["O", "8g", 0.1887, 0.7521, 0.3369]], "relaxed_in": "r²SCAN", "starting_structure": "a measured one from the Crystallography Open Database"}, "values": {"band_gap_eV": 7.64, "gap_type": "indirect", "valence_top_at": "zone-boundary point k = (0.5, 0.5, 0.5)", "conduction_bottom_at": "Γ", "least_direct_gap_eV": 7.7, "least_direct_gap_at": "Γ", "band_gap_with_spin_orbit_eV": 7.63}, "ground_state": {"method": "r²SCAN", "program": "dft", "energy_above_hull_meV_per_atom": 0, "band_gap_eV": 6.55, "magnetic_order": "none"}, "notes_on_the_results": {"notes": ["The gap with spin–orbit coupling is HSE06's, less the 0.01 eV that the coupling takes from the gap in r²SCAN on this structure."], "on_the_method": {"known_error": "In our tests on 19 crystals other than halides to which it gave over 6 eV, HSE06 missed the measured gap, mostly an edge of absorption, by 0.65 eV on average, and was usually too narrow."}}, "run_times": {"this_property": ["HSE06 single point with band energies (19 atoms, 16 k-points, bands at 1 k-point): 21 s on 16 vCPUs (AMD EPYC).", "r²SCAN+SOC single point with band energies (19 atoms, 45 k-points, with a search for the band edges): 2.4 min on 16 vCPUs (AMD EPYC).", "Together these used 44 vCPU-minutes.", "Of these, the runs added for a study of the band edges with spin–orbit coupling used 39 vCPU-minutes."]}}